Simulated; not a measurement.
{"formula": "K3B6O10Br", "space_group": "R3m", "property": "point defect", "of": {"defect": "B vacancy", "site": ["B", "9b", 0.2461, 0.7539, 0.3359]}, "method": {"name": "r²SCAN supercell at one k-point, searched from several starting structures in PBEsol, corrected for its size, and set against HSE06's band edges", "program": "VASP 6.6.1, with our DFT code for the band edges and the permittivity, and pydefect 0.10.1 for the correction"}, "notes": ["Only the nearest neighbours are listed, so longer bonds may be left out.", "The remaining notes are on the crystal's structure and ground state.", "The gap in r²SCAN is typically 20 to 30% too narrow, by our tests."], "caution": "Some of these results are doubtful; see the notes after them.", "values": {"stable_charges": null, "transition_levels": null, "formation_energy_with_fermi_level_at_valence_band_top_eV": null, "formation_energy_with_fermi_level_in_mid_gap_eV": null}, "structure": {"cell": {"a": 10.114, "c": 8.859}, "sites": [["K", "9b", 0.1527, 0.8473, 0], ["B", "9b", 0.1501, 0.8499, 0.5538], ["B", "9b", 0.2461, 0.7539, 0.3359], ["O", "3a", 0, 0, 0.6624], ["O", "9b", 0.2222, 0.7778, 0.4928], ["O", "18c", 0.1002, 0.4328, 0.2572], ["Br", "3a", 0, 0, 0.2205]], "relaxed_in": "r²SCAN", "starting_structure": "a measured one from the Crystallography Open Database"}, "ground_state": {"method": "r²SCAN", "program": "our DFT code", "energy_above_hull_meV_per_atom": 0, "magnetic_order": "none"}, "notes_on_the_results": {"notes": ["Charges from +1 to −3 were calculated, in a supercell of 80 atoms whose images lie 10.1 Å apart. There, at one mean-value k-point, away from Γ, VASP relaxed 40 defect structures with PBEsol, and then, with r²SCAN, the best at each charge that the defect held. A relaxation stops, often at its first step in the second functional, once it is predicted to gain under 4 meV more in the first or 8 meV in the second, and that gain is counted. One that runs out of steps may have up to 50 meV left. The size correction (after Kumagai and Oba) uses a static permittivity of 4.9 to 5.1 by axis. Of two sites it is on the one that is lowest at a charge of −3, by 1.38 eV in PBEsol. Its other charges were started only there, and on another site its levels may differ.", "The band edges are HSE06's, by our DFT code, 6.7 eV apart. Aligned by the mean electrostatic potential, HSE06's valence-band top lies 0.49 eV below r²SCAN's, and its conduction-band bottom 0.23 eV above r²SCAN's, whose gap is 5.93 eV with the supercell's settings. Unless it is said below, a deep level stays put while those edges move, so its depth changes by that edge's shift.", "The defect's levels aren't settled, since at a charge of 0 a run didn't finish or didn't settle, and at a charge of +1 the whole cell rearranged. Started from the same rearrangement, the perfect supercell gains nothing that matters in PBEsol, so the rearrangement is the defect's own, and reaches too far for this cell.", "The study goes on without counting those runs of the defect, so none of the numbers below is settled. As the Fermi level rises through the gap, the defect's charge goes from +1 to 0, then −2, then −3. (+1/0) lies 0.73 eV above the valence-band top and 5.93 eV below the conduction-band bottom. (0/−2) isn't settled: it comes out 1.92 eV above the valence-band top and 4.74 eV below the conduction-band bottom, but would move towards the trapped hole's level by as much as that one is too deep, divided by its change of charge. The crossing (0/−3) doesn't depend on that, and lies 2.76 eV above the valence-band top. (−2/−3) lies 4.46 eV above the valence-band top and 2.19 eV below the conduction-band bottom: its hole traps itself on a single O (one with 1 B and 3 K neighbours). That comes from the closed shell's own orbital, counted from the band edge, which avoids the self-interaction that spreads such a carrier. This level moves with that edge, so HSE06's shift is no part of its depth.", "At a charge of −3, one O atom nearby moves 1.8 Å away from the site, and then has 1 B at 1.30 Å, while 2 other O atoms move 1.0 Å. At a charge of 0, with one unpaired electron and 71% of the atoms' spin on one O, its 4 nearest O (at first 1.45 to 1.53 Å away) move by up to 0.4 Å outwards and 0.3 Å inwards, and two O have formed a bond of 1.47 Å. At a charge of +1, its 4 nearest O (at first 1.45 to 1.53 Å away) move by up to 0.3 Å outwards and 0.2 Å inwards, and 4 atoms have between them formed 2 O–O bonds of 1.48 Å. At a charge of −2 the defect has the trapped hole. 77% of its orbital is on one O, with 11% on another O nearby. The first O's bond to B, of 1.30 Å, lengthens by 0.05 Å, and its 3 bonds to K, of 2.49 to 2.70 Å, lengthen by between 0.03 and 1.10 Å. The O moves 0.62 Å relative to those neighbours.", "Formation energy, not settled: 2.75 eV with the Fermi level in mid-gap (4.85 eV at the valence-band top and −6.09 eV at the conduction-band bottom), under the conditions of growth that favour the defect most, with a chemical potential, counted from the element at 0 K, of −5.06 eV for B, in equilibrium with O₂ gas at 1000 K and 1 bar, solid KBr from the Materials Project and solid K₂B₄O₇ from the Materials Project. Under the conditions that favour it least, it costs 4.91 eV more. Where the energy is below zero, the defect would form until it had moved the Fermi level.", "At a charge of 0 the defect can capture an electron from the conduction-band bottom, which frees 4.44 eV. Its luminescence isn't settled, since its levels aren't, so these numbers are only for information. The atoms then move, by 11.1 amu^½ Å in mass-weighted distance, and give 1.30 eV to phonons, so the emission peaks at 3.14 eV. Of that relaxation, 0.39 eV is the correction for the cell's size, mostly for the ions' polarisation beyond it. The motion and its forces are only those within the cell. By the forces that set off that motion, the phonons' mean energy is 113 meV, and so the Huang–Rhys factor is 11. That makes the band 0.90 eV wide at half its height in the cold, and 0.91 eV at 300 K. The two states' parabolas cross 1.9 eV up, which is the classical barrier to capture without light. Any error in HSE06's gap passes into these energies. This capture is at the level (0/−1), 2.22 eV above the valence-band top and 4.44 eV below the conduction-band bottom. That isn't among the levels above, since the state at a charge of −1 misses being stable by 0.30 eV where it comes nearest. In that state, its 4 nearest O (at first 1.45 to 1.53 Å away) move by up to 0.5 Å outwards and 0.2 Å inwards, and two O have formed a bond of 1.48 Å.", "At a charge of +1, 0 and −1 at least one starting structure didn't settle, or rearranged the whole cell, and is left out. At a charge of −1 or above, the vacancy's holes can bond the anions around it in many ways. So further starting structures brought those anions together, or moved one towards the empty site. The most promising new structures, if any, were also relaxed in r²SCAN, and count where it finds them clearly lower. A still lower one isn't ruled out."], "on_the_method": {"known_error": "This sort of defect wasn't checked systematically, but donors' levels deeper than 0.1 eV were 0.4 eV from measured ones on average, and anion vacancies' 0.6 eV; formation energies were 0.5 eV off for Schottky and Frenkel pairs, nearly all in halides, and a like calculation of neutral oxygen vacancies was 0.8 eV off."}}, "run_times": {"this_property": ["Our DFT code, r²SCAN single point (20 atoms, 54 k-points): 11 s on 4 vCPUs (AMD EPYC).", "Our DFT code, HSE06 single point (20 atoms, 3×3×3 k-mesh): 18 s on 16 vCPUs (Intel Xeon).", "Our DFT code, r²SCAN single point with band energies (20 atoms, 100 k-points, bands at 4 k-points): 15 s on 4 vCPUs (Intel Xeon).", "Our DFT code, r²SCAN DFPT Γ-point phonons, permittivity and Born charges with their ground state (20 atoms, 54 k-points, further k-points of its own for the field's response): 35 s on 16 vCPUs (AMD EPYC).", "pydefect, finite-size charge corrections, 49 runs: 2 to 9 s each on 4 vCPUs, summing to 2.4 min.", "Its runs, timed or not, include those on the perfect crystal, and any on an element, but not those behind its hull of competing phases."]}}